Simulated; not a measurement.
{"formula": "AgAlP2S6", "space_group": "Fdd2", "property": "point defect", "of": {"defect": "P vacancy"}, "method": {"name": "r²SCAN supercell at one k-point, searched from several starting structures in PBEsol, corrected for its size, and set against HSE06's band edges", "program": "VASP 6.6.1, with our DFT code for the band edges and the permittivity, and pydefect 0.10.1 for the correction", "known_error": "This sort of defect wasn't checked systematically, but donors' levels deeper than 0.1 eV were 0.4 eV from measured ones on average, and anion vacancies' 0.6 eV, and localised holes were up to 0.8 eV too deep; formation energies were 0.5 eV off for Schottky and Frenkel pairs, nearly all in halides, and a like calculation of neutral oxygen vacancies was 0.8 eV off."}, "notes": ["Charges from +3 to −1 were calculated, in a supercell of 60 atoms whose images lie 10.8 Å apart. There, at one mean-value k-point, away from Γ, VASP relaxed 16 defect structures with PBEsol, and then, with r²SCAN, the best at each charge that the defect held. A relaxation stops, often at its first step in the second functional, once it is predicted to gain under 4 meV more in the first or 8 meV in the second, and that gain is counted. One that runs out of steps may have up to 50 meV left. The size correction (after Kumagai and Oba) uses a static permittivity of 7.4 to 12.9 by axis.", "The remaining notes are on the crystal's structure and ground state.", "r²SCAN puts Cu's and Ag's filled d levels too high, so such a compound's gap is typically 0.6 to 1.1 eV too narrow, and can close."], "caution": "Some of these results are doubtful; see the notes after them.", "values": {"host_band_gap_eV": 3.16, "stable_charges": null, "transition_levels": [{"charges": "+1/0", "above_valence_band_eV": null, "below_conduction_band_eV": null}, {"charges": "0/-1", "above_valence_band_eV": 1.68, "below_conduction_band_eV": 1.48, "kind": "hole localised at the defect"}], "formation_energy_with_fermi_level_at_valence_band_top_eV": {"+1": 1.41, "0": 2.36, "-1": 4.04}, "formation_energy_with_fermi_level_in_mid_gap_eV": 2.36, "growth_for_these_energies": {"favours_the_defect": "most", "chemical_potentials_from_elements_at_0_K_eV": {"P": -0.53}, "in_equilibrium_with": ["solid AlPS₄ from the Materials Project", "solid P₄S₁₀ from the Materials Project", "solid Ag₄P₂S₇ from the Materials Project"]}, "opposite_growth": {"chemical_potentials_from_elements_at_0_K_eV": {"P": 0.0}, "in_equilibrium_with": ["elemental P"], "adds_to_formation_energy_eV": 0.53}, "unpaired_electrons": {"+1": 0, "0": 1, "-1": 0}, "capture_of_a_carrier": {"charge_before": 0, "captures": "electron", "zero_phonon_line_eV": 1.48, "relaxation_energy_eV": 0.42, "mean_phonon_energy_meV": 47, "huang_rhys_factor": null, "classical_barrier_to_nonradiative_capture_eV": 0.68, "emission_peak_if_radiative_eV": 1.06, "emission_width_at_300_K_eV": 0.39}}, "structure": {"cell": {"a": 7.941, "b": 10.835, "c": 20.786}, "sites": [["Ag", "8a", 0, 0, 0], ["Al", "8a", 0, 0, 0.3304], ["P", "16b", 0.1132, 0.4408, 0.671], ["S", "16b", 0.0054, 0.2762, 0.8421], ["S", "16b", 0.0205, 0.2442, 0.5043], ["S", "16b", 0.0297, 0.265, 0.6643]], "relaxed_in": "r²SCAN", "starting_structure": "a guess, made by putting other elements into another crystal's structure, and relaxing or resizing it with learned potentials"}, "ground_state": {"method": "r²SCAN", "program": "our DFT code", "energy_above_hull_meV_per_atom": 0, "magnetic_order": "none"}, "notes_on_the_results": {"notes": ["Aligned by the mean electrostatic potential, HSE06's valence-band top lies 0.50 eV below r²SCAN's, and its conduction-band bottom 0.20 eV above r²SCAN's, whose gap is 2.46 eV with the supercell's settings. Unless it is said below, a deep level stays put while those edges move, so its depth changes by that edge's shift.", "The level (+1/0) isn't settled, since if the localised hole comes out too deep, it comes out too near the valence band. The crossing (+1/−1) doesn't depend on that, and lies 1.31 eV above the valence-band top. At the level (0/−1) the hole is localised on a bonded pair of S that were 2.13 Å apart. Its energy is taken from the orbital that it empties, in the distorted cell with that orbital filled, since r²SCAN would spread it out, and moves with the valence-band top from r²SCAN to HSE06.", "At a charge of +1, one S atom nearby moves 1.2 Å towards the site, and then has 1 S at 2.07 Å and 1 P at 2.18 Å, while 2 other S atoms move 0.7 to 1.0 Å, and 4 atoms have between them formed 2 S–S bonds of 2.07 Å and 1 P–S bond of 2.18 Å. At a charge of −1, one S atom nearby moves 1.0 Å, and then has 1 P at 2.08 Å and 1 Al at 2.34 Å, while 2 other S atoms move 0.5 to 0.7 Å, and 4 atoms have between them formed 1 P–S bond of 2.08 Å and 1 S–S bond of 2.13 Å. At a charge of 0 the defect has the localised hole. It is shared by two S that were already bonded, and hold 39% and 31% of its orbital. Their bond shortens from 2.13 to 2.01 Å. The first S's bond to Al, of 2.24 Å, lengthens by 0.08 Å. Farther out, one Ag at 3.77 Å moves most, by 0.39 Å.", "At a charge of 0 the defect can capture an electron from the conduction-band bottom, which frees 1.48 eV. The atoms then move, by 4.6 amu^½ Å in mass-weighted distance, and give 0.42 eV to phonons, so the emission peaks at 1.06 eV. Of that relaxation, 0.16 eV is the correction for the cell's size, mostly for the ions' polarisation beyond it. The motion and its forces are only those within the cell. By the forces that set off that motion, the phonons' mean energy is 47 meV, and so the Huang–Rhys factor is 8.9. That makes the band 0.33 eV wide at half its height in the cold, and 0.39 eV at 300 K. The two states' parabolas cross 0.68 eV up, which is the classical barrier to capture without light. Any error in HSE06's gap passes into these energies. Stiff modes rule the phonons' mean energy, and far softer ones the atoms' motion, so that Huang–Rhys factor can't be trusted. The electron is taken from its band's edge, though by this method it first traps itself in this crystal, by perhaps 0.22 eV, which would lower the zero-phonon line by as much. In our tests in GaN, this method's emission peaks were 0.15 to 0.9 eV too low.", "A separate search, for the crystal's doping limits, found this defect lower, with a formation energy at the valence-band top of 6.76 eV at a charge of −2, 8.92 eV at −3, 12.02 eV at −4 and 15.34 eV at −5. So which charges are stable isn't settled, nor is any level or energy that this undercuts. By this method a hole also traps itself in the perfect crystal, by perhaps 0.26 eV, so no more than the rest of its depth binds it to the defect.", "These numbers aren't settled, and are only for information. The charges that came out stable are +1, 0 and −1. Counted from the valence-band top, the runs put the level (+1/0) at 0.94 eV.", "Only the nearest neighbours are listed, so longer bonds may be left out. HSE06 often makes so wide a gap too narrow, by a few tenths of an eV or, in the widest, by over 2 eV, so levels may lie further from one edge or both than is given, and one just inside the true gap may be missed. The edges' error also passes into the formation energies of charged states, and of those with a shallow or localised carrier.", "The remaining notes are on the crystal's structure and ground state.", "Only estimates put some other structures of this formula higher, so one may still be lower. They rest on stored DFT results in our DFT code's r²SCAN+rVV10, shifted by a fit to the scale of our DFT code's r²SCAN. Only the shift depends on structures that a learned potential relaxed."]}, "run_times": {"this_property": ["Our DFT code, r²SCAN single point (20 atoms, 32 k-points): 20 s on 4 vCPUs (Intel Xeon).", "Our DFT code, HSE06 single point with band energies (20 atoms, 32 k-points, bands at 1 k-point): 3.0 min on 16 vCPUs (Intel Xeon).", "Our DFT code, r²SCAN single point with band energies (20 atoms, 63 k-points, bands at 4 k-points): 21 s on 4 vCPUs (Intel Xeon).", "Our DFT code, r²SCAN DFPT Γ-point phonons, permittivity and Born charges with their ground state (20 atoms, 32 k-points, further k-points of its own for the field's response): 69 s on 16 vCPUs (Intel Xeon).", "pydefect, finite-size charge corrections, 31 runs: 2 to 4 s each on 4 vCPUs, summing to 89 s.", "Its runs, timed or not, include those on the perfect crystal, and any on an element, but not those behind its hull of competing phases."]}}